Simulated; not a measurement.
{"material": "amorphous SiO₂/largely crystalline HfO₂ with an oxide layer of 75% Mo and 25% Gd", "family": "dipole layers between amorphous silica and largely crystalline hafnia", "design": {"dopant": "Mo", "codopant": "Gd", "share": 25}, "added_cations_1e14_per_cm2": {"Gd": 1.81, "Mo": 5.44}, "method": "Learned potentials made this structure. NEP89 quenched the two films, and PET-MAD relaxed them, and then, with every mass set to 25 u, melted the middle of the stack at 5000 K, held it at 3200 K for 4.5 ps, cooled it to 1400 K in 9 ps and then to 100 K, and relaxed it. r²SCAN in VASP at 420 eV (PAW, Γ point, dipole correction) then relaxed it for up to 12 steps, towards 0.12 eV/Å. Atoms tagged 0 stayed where the potentials put them, and those tagged 2 moved as one body. A threshold shift is the vacuum step of a blank, which is the same stack with a layer of HfO₂, less this stack's. The learned potential is poor for open 4f shells, so it melted Y in place of Gd, and only the DFT relaxation tells the two apart. There Gd is trivalent, with its 4f electrons held in the core, so their levels are left out of the gap. Our DFT code has no PAW file of Eu, Gd or Yb with 4f in the core, so VASP calculated these cells. The undoped ones are our DFT code's.", "check_against_measurements": "This method missed its check: for six elements, differences between mean shifts were 0.32 V off, where 0.25 was allowed and predicting no change gives 0.44. That supports a large change's direction, and not its size. The other quantities are unchecked. Measured with Gd alone, in other stacks: about −0.35 V from a cap of unknown dose, though +0.11 V without the gate's silicon overlayer (Caraveo-Frescas et al., Applied Physics Letters, 2012). No measured shift was compared for Mo.", "limits": "There is no silicon channel, gate metal or fixed charge, and the layer was put at the interface by hand. The potentials have no explicit long-range electrostatics. PET-MAD's energies favour large dipoles more than r²SCAN's do, so it probably exaggerates differences between layers. The slab's free faces can set its gap. The melt's height is fixed by an assumed volume for each oxide, which the added thickness mostly repeats.", "note": "This is one small glass. Its step scatters from glass to glass by 0.6 to 1.2 V, depending on the layer, so only the mean of many is a prediction. A state's shares are of its weight inside VASP's PAW spheres, and another division would give other shares.", "zero_of_the_shifts": "The blank only adds HfO₂ to HfO₂, which should shift nothing, yet its vacuum step lies 0.26 ± 0.05 V from that of the stack with no layer, for an unknown cause. So the zero of these shifts is unsure by about that much, and those from the blank were mostly more negative than the measured ones.", "threshold_shift_of_all_cells_V": {"mean": -0.372, "standard_error": 0.076, "cells": 127, "mean_from_the_stack_with_no_layer": -0.111}, "r2SCAN": {"vacuum_step_hafnia_less_silica_eV": -2.201, "slab_gap_eV": 2.355, "highest_filled_state_shares": {"O": 0.93, "Si": 0.0, "Hf": 0.06, "Mo": 0.01, "Gd": 0.0}, "lowest_empty_state_shares": {"O": 0.22, "Si": 0.0, "Hf": 0.08, "Mo": 0.7, "Gd": 0.0}, "threshold_shift_V": 0.701, "largest_force_left_eV_per_angstrom": 0.131, "dopants": {"Gd": {"effective_coordination_number": 5.22, "oxygen_bond_angstrom": 2.343, "share_of_its_oxygens_on_Si": 0.5, "share_of_its_oxygens_on_Hf": 0.4}, "Mo": {"effective_coordination_number": 4.14, "oxygen_bond_angstrom": 1.801, "share_of_its_oxygens_on_Si": 0.26, "share_of_its_oxygens_on_Hf": 0.48}}, "Si_O_Si_bridges": 41, "oxygens_on_one_Si": 14, "O_O_bonds": 0}, "structure_from_the_learned_potentials": {"cell_angstrom": [10.5, 10.5, 30.0], "elements": "O Si O O O O Si O O O Si O O O Si O O Si O Si O Si O O O Si O Si Si O Si Si O O O O Si O O O O O Si O O O O O Si Si Si Si O O O O O O O O Si O O Si Si Si O O Si O Si O O Hf O Hf Hf Hf Hf O Hf O Hf Hf O O Hf O Hf O Hf O Hf O O Hf O O O Hf O Hf O O O O O O O O O O Hf O O O O O O O O O O O Hf Hf Hf O Hf O O Hf O O O O Hf O Hf O Hf O O O O O O O O O Mo O Mo O O O Mo Mo Gd O O O O O Mo O O O O Mo Gd O O", "tags": "01010000100110100100010101110100001000111101111011010101101111101001001111221122122112121211222211111221222112212122211112221221111212111222212111111111111111111111111111111", "positions_angstrom": [[2.121, 7.28, 5.018], [5.888, 8.266, 9.672], [10.264, 1.556, 7.753], [5.177, 2.951, 12.669], [2.691, 8.242, 7.508], [8.355, 8.876, 6.573], [4.831, 10.38, 5.902], [0.05, 10.174, 5.793], [8.413, 2.046, 11.111], [6.27, 8.581, 8.141], [0.687, 0.964, 6.53], [2.206, 9.303, 10.813], [1.547, 2.76, 9.659], [10.127, 7.461, 5.39], [1.64, 7.803, 11.047], [0.096, 8.623, 7.805], [5.405, 4.219, 6.168], [5.228, 6.055, 9.889], [1.073, 3.748, 7.358], [0.381, 2.865, 8.513], [3.674, 9.359, 5.324], [9.197, 3.468, 10.858], [3.021, 3.514, 5.495], [6.652, 6.873, 10.194], [0.8, 4.905, 5.034], [7.926, 5.754, 12.485], [5.538, 8.469, 13.17], [6.166, 1.965, 13.539], [0.868, 6.426, 5.602], [6.344, 5.83, 12.884], [1.425, 3.586, 5.783], [3.498, 0.993, 8.125], [4.831, 1.484, 5.428], [4.603, 10.494, 7.494], [8.242, 9.791, 10.046], [6.742, 6.724, 6.411], [9.913, 8.779, 6.343], [4.023, 2.496, 7.727], [3.458, 0.78, 9.719], [2.674, 3.818, 11.971], [7.245, 8.754, 17.625], [8.274, 4.748, 11.239], [6.857, 8.356, 6.655], [4.768, 4.905, 10.897], [2.394, 6.938, 12.15], [9.629, 3.564, 9.294], [4.414, 7.488, 9.817], [1.055, 6.288, 7.221], [4.235, 4.212, 12.26], [5.682, 8.702, 17.966], [1.317, 7.613, 8.111], [9.763, 8.127, 12.782], [0.813, 2.128, 5.38], [0.077, 8.008, 11.398], [2.126, 0.716, 7.272], [3.981, 10.446, 12.267], [1.968, 1.365, 11.834], [6.137, 9.443, 5.659], [8.766, 5.027, 13.677], [1.554, 7.097, 9.594], [2.86, 0.211, 11.122], [0.1, 3.398, 11.746], [4.04, 5.258, 13.536], [5.452, 5.758, 6.782], [5.457, 9.838, 12.237], [3.242, 7.932, 5.99], [4.287, 6.706, 6.175], [5.846, 9.487, 10.717], [4.372, 2.923, 6.184], [5.309, 5.519, 8.388], [1.567, 2.832, 11.285], [6.076, 6.718, 15.403], [5.772, 9.165, 19.57], [6.28, 5.573, 17.428], [2.515, 3.357, 22.96], [4.265, 4.772, 23.446], [7.931, 9.762, 19.321], [0.991, 0.273, 19.586], [4.265, 10.019, 23.46], [6.019, 5.884, 23.166], [6.307, 6.88, 21.067], [9.514, 3.354, 22.964], [0.765, 4.769, 23.446], [4.49, 0.477, 19.528], [2.421, 2.293, 15.593], [2.515, 0.632, 23.164], [9.994, 8.023, 20.95], [4.264, 8.645, 24.932], [2.883, 8.304, 20.953], [7.761, 3.396, 24.919], [8.588, 2.454, 18.279], [4.338, 7.039, 21.091], [9.516, 2.103, 24.548], [2.514, 8.605, 22.976], [4.262, 3.4, 24.917], [0.766, 10.017, 23.46], [4.196, 1.879, 17.837], [5.527, 1.856, 20.371], [8.132, 2.955, 20.323], [9.24, 1.709, 21.32], [4.912, 4.189, 16.75], [7.767, 4.769, 23.45], [0.765, 6.203, 24.977], [7.347, 5.12, 21.428], [4.266, 0.96, 24.977], [6.012, 3.359, 22.962], [6.013, 8.607, 22.977], [9.689, 6.12, 19.991], [7.89, 7.984, 20.58], [0.766, 0.959, 24.978], [0.768, 3.398, 24.917], [7.006, 0.943, 18.264], [2.515, 7.35, 24.556], [8.033, 0.038, 21.305], [7.771, 6.203, 24.98], [9.515, 0.626, 23.169], [6.017, 0.632, 23.166], [0.636, 2.019, 20.841], [3.586, 7.403, 14.838], [2.44, 9.276, 19.122], [5.973, 5.63, 19.449], [9.516, 5.882, 23.162], [9.513, 8.603, 22.975], [4.265, 6.204, 24.976], [6.221, 3.71, 20.394], [7.764, 10.017, 23.462], [6.016, 2.107, 24.547], [2.716, 1.45, 20.003], [2.99, 3.706, 16.933], [6.816, 3.59, 18.296], [2.3, 3.872, 18.878], [2.516, 2.108, 24.546], [0.817, 1.031, 17.606], [2.514, 5.884, 23.161], [0.696, 9.815, 21.363], [4.54, 9.708, 17.432], [5.896, 2.163, 16.942], [7.766, 0.958, 24.982], [9.517, 7.35, 24.556], [0.765, 8.645, 24.932], [6.017, 7.352, 24.557], [3.992, 4.022, 21.03], [7.76, 8.644, 24.933], [9.901, 9.066, 19.257], [0.734, 6.778, 17.691], [4.958, 7.235, 17.669], [9.963, 4.007, 18.128], [7.412, 4.631, 15.895], [8.17, 2.259, 16.334], [4.015, 9.991, 21.327], [5.118, 6.863, 13.995], [7.687, 2.58, 13.671], [8.553, 3.659, 14.955], [6.415, 0.521, 12.792], [5.587, 1.77, 15.028], [2.357, 5.307, 16.093], [9.885, 5.82, 18.294], [9.054, 0.245, 11.167], [2.865, 8.103, 17.098], [9.43, 0.951, 19.346], [2.097, 9.708, 15.835], [1.25, 7.206, 20.968], [0.052, 0.844, 14.851], [8.298, 6.241, 17.625], [2.333, 3.348, 20.603], [0.052, 0.445, 10.431], [8.399, 7.284, 12.49], [10.219, 3.708, 15.34], [1.144, 4.467, 21.229], [1.366, 0.828, 15.898], [1.781, 6.131, 14.042], [0.133, 7.541, 13.998], [9.27, 9.721, 12.754]]}, "structure_after_r2SCAN": {"cell_angstrom": [10.5, 10.5, 30.0], "elements": "O Si O O O O Si O O O Si O O O Si O O Si O Si O Si O O O Si O Si Si O Si Si O O O O Si O O O O O Si O O O O O Si Si Si Si O O O O O O O O Si O O Si Si Si O O Si O Si O O Hf O Hf Hf Hf Hf O Hf O Hf Hf O O Hf O Hf O Hf O Hf O O Hf O O O Hf O Hf O O O O O O O O O O Hf O O O O O O O O O O O Hf Hf Hf O Hf O O Hf O O O O Hf O Hf O Hf O O O O O O O O O Mo O Mo O O O Mo Mo Gd O O O O O Mo O O O O Mo Gd O O", "tags": "01010000100110100100010101110100001000111101111011010101101111101001001111221122122112121211222211111221222112212122211112221221111212111222212111111111111111111111111111111", "positions_angstrom": [[2.121, 7.28, 5.018], [5.889, 8.3, 9.674], [10.264, 1.556, 7.753], [5.083, 3.016, 12.596], [2.691, 8.242, 7.508], [8.355, 8.876, 6.573], [4.831, 10.38, 5.902], [0.05, 10.174, 5.793], [8.349, 2.069, 11.028], [6.27, 8.581, 8.141], [0.687, 0.964, 6.53], [2.112, 9.339, 10.836], [1.526, 2.802, 9.677], [10.127, 7.461, 5.39], [1.596, 7.822, 11.033], [0.096, 8.623, 7.805], [5.405, 4.219, 6.168], [5.169, 6.096, 9.866], [1.073, 3.748, 7.358], [0.381, 2.865, 8.513], [3.674, 9.359, 5.324], [9.124, 3.504, 10.811], [3.021, 3.514, 5.495], [6.608, 6.883, 10.212], [0.8, 4.905, 5.034], [7.792, 5.852, 12.371], [5.471, 8.561, 13.147], [6.09, 2.072, 13.482], [0.868, 6.426, 5.602], [6.22, 5.92, 12.801], [1.425, 3.586, 5.783], [3.498, 0.993, 8.125], [4.831, 1.484, 5.428], [4.603, 10.494, 7.494], [8.243, 9.838, 9.839], [6.742, 6.724, 6.411], [9.913, 8.779, 6.343], [4.023, 2.496, 7.727], [3.411, 0.79, 9.714], [2.56, 3.876, 11.998], [7.026, 8.994, 17.489], [8.186, 4.778, 11.186], [6.857, 8.356, 6.655], [4.624, 4.975, 10.865], [2.347, 6.969, 12.149], [9.616, 3.592, 9.266], [4.395, 7.553, 9.793], [1.055, 6.288, 7.221], [4.131, 4.28, 12.237], [5.457, 8.926, 17.817], [1.317, 7.613, 8.111], [9.668, 8.182, 12.697], [0.813, 2.128, 5.38], [0.017, 7.971, 11.345], [2.126, 0.716, 7.272], [3.938, 10.491, 12.216], [1.897, 1.399, 11.839], [6.137, 9.443, 5.659], [8.654, 5.172, 13.59], [1.564, 7.101, 9.593], [2.785, 0.246, 11.108], [0.008, 3.425, 11.737], [3.951, 5.299, 13.532], [5.452, 5.758, 6.782], [5.423, 9.915, 12.208], [3.242, 7.932, 5.99], [4.287, 6.706, 6.175], [5.889, 9.529, 10.716], [4.372, 2.923, 6.184], [5.309, 5.519, 8.388], [1.486, 2.866, 11.297], [5.913, 6.852, 15.342], [5.55, 9.396, 19.426], [6.089, 5.778, 17.291], [2.279, 3.568, 22.792], [4.029, 4.982, 23.277], [7.703, 9.998, 19.165], [0.785, 0.523, 19.436], [4.029, 10.229, 23.291], [5.783, 6.094, 22.997], [6.061, 7.096, 20.904], [9.278, 3.564, 22.796], [0.529, 4.979, 23.277], [4.237, 0.678, 19.378], [2.237, 2.575, 15.456], [2.279, 0.842, 22.995], [9.736, 8.265, 20.781], [4.028, 8.855, 24.763], [2.643, 8.532, 20.796], [7.525, 3.606, 24.75], [8.376, 2.695, 18.208], [4.1, 7.277, 20.953], [9.28, 2.313, 24.379], [2.278, 8.816, 22.807], [4.025, 3.61, 24.748], [0.53, 10.228, 23.291], [3.985, 2.1, 17.684], [5.263, 2.089, 20.173], [7.87, 3.126, 20.245], [9.036, 1.91, 21.181], [4.748, 4.376, 16.625], [7.531, 4.98, 23.281], [0.528, 6.414, 24.808], [7.11, 5.346, 21.275], [4.029, 1.171, 24.808], [5.776, 3.57, 22.793], [5.776, 8.817, 22.808], [9.45, 6.362, 19.876], [7.649, 8.198, 20.434], [0.53, 1.17, 24.809], [0.532, 3.608, 24.748], [6.82, 1.171, 18.149], [2.279, 7.561, 24.387], [7.802, 0.253, 21.154], [7.534, 6.414, 24.811], [9.279, 0.837, 23.0], [5.781, 0.842, 22.997], [0.42, 2.296, 20.673], [3.419, 7.514, 14.698], [2.213, 9.547, 19.007], [5.718, 5.836, 19.309], [9.28, 6.092, 22.993], [9.277, 8.813, 22.806], [4.029, 6.415, 24.807], [5.98, 3.928, 20.267], [7.528, 10.227, 23.293], [5.779, 2.318, 24.378], [2.5, 1.684, 19.9], [2.839, 3.918, 16.848], [6.629, 3.817, 18.189], [2.152, 4.1, 18.773], [2.28, 2.318, 24.377], [0.67, 1.299, 17.489], [2.278, 6.094, 22.992], [0.42, 10.089, 21.208], [4.307, 9.93, 17.304], [5.719, 2.385, 16.847], [7.529, 1.168, 24.813], [9.281, 7.56, 24.387], [0.529, 8.855, 24.763], [5.781, 7.563, 24.388], [3.796, 4.267, 20.951], [7.524, 8.854, 24.764], [9.657, 9.298, 19.098], [0.494, 7.011, 17.573], [4.766, 7.449, 17.526], [9.754, 4.219, 18.082], [7.245, 4.795, 15.797], [8.044, 2.474, 16.268], [3.786, 10.204, 21.182], [4.968, 6.95, 13.911], [7.577, 2.747, 13.609], [8.442, 3.847, 14.896], [6.352, 0.611, 12.781], [5.481, 1.907, 14.965], [2.241, 5.585, 16.109], [9.66, 6.04, 18.181], [9.015, 0.28, 11.005], [2.634, 8.227, 16.86], [9.231, 1.181, 19.23], [1.905, 9.973, 15.666], [0.997, 7.476, 20.836], [-0.148, 1.142, 14.74], [8.064, 6.456, 17.512], [2.117, 3.578, 20.498], [0.042, 0.517, 10.329], [8.292, 7.374, 12.382], [10.115, 4.023, 15.301], [0.92, 4.714, 21.098], [1.192, 1.096, 15.766], [1.561, 6.074, 13.961], [0.012, 7.624, 13.949], [9.217, 9.784, 12.607]]}, "run_times": ["melt and quench of 2 cells with the learned potential PET-MAD, 64 runs (173 atoms): 2,677 to 6,083 s each on 4 vCPUs (AMD EPYC, Intel Xeon).", "r²SCAN relaxation in VASP, 128 runs (173 atoms): 1,698 to 10,120 s each on 16 vCPUs (AMD EPYC, Intel Xeon).", "HSE06 single point in VASP, 4 runs (173 atoms): 1,449 to 2,208 s each on 16 vCPUs (AMD EPYC, Intel Xeon)."]}